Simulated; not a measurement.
{"formula": "Ba2AgTeO6", "space_group": "I4/m", "property": "band gap and magnetic moments under pressure", "method": {"name": "r²SCAN, from cells of slightly less and more volume with the shape and atoms relaxed, at 0 K", "program": "dft", "known_error": "In our tests of r²SCAN on nine mostly stiff crystals without moments, the gap's dE/d ln V was on average 1.0 eV from the measured one and its dE/dP 7 meV per GPa, though a soft crystal's error per GPa can be many times that, and those tests say nothing of a magnet's slopes."}, "notes": ["The slopes leave out spin–orbit coupling, which can change them.", "The remaining notes are on the crystal's structure and ground state.", "r²SCAN can choose the wrong magnetic order, or give one to a crystal that really has none."], "caution": "Some of these results are doubtful; see the notes after them.", "structure": {"cell": {"a": 5.741, "c": 8.952}, "sites": [["Ag", "2a", 0, 0, 0], ["Ba", "4d", 0, 0.5, 0.25], ["Te", "2b", 0, 0, 0.5], ["O", "4e", 0, 0, 0.2858], ["O", "8h", 0.2197, 0.3081, 0]], "relaxed_in": "r²SCAN", "starting_structure": "a calculated one, made by putting other elements into a structure from the Materials Project or the Crystallography Open Database and relaxing it with the learned potential PET-OMat"}, "values": {"gap_slope_with_pressure_meV_per_GPa": -11.8, "gap_slope_with_log_volume_eV": 1.24, "least_direct_gap_slope_with_log_volume_eV": null, "log_moment_slope_with_log_volume": 0.46, "hydrostatic_bulk_modulus_GPa": 105}, "ground_state": {"method": "r²SCAN", "program": "dft", "energy_above_hull_meV_per_atom": 0, "band_gap_eV": 0.44, "band_gap_with_spin_orbit_eV": 0.43, "magnetic_order": "antiferromagnetic"}, "notes_on_the_results": {"notes": ["With 2% less and more volume (steps of 0.02 in ln V), and the shape and atoms relaxed, in the same magnetic order, the pressure changes by +2.22 and −1.98 GPa, which is a bulk modulus of 105 GPa. Each 1% of volume changes a by 0.21% and c by 0.58%.", "The r²SCAN gap changes by −25 meV when squeezed and by +24 meV when stretched, so dE/d ln V is 1.24 eV and dE/dP is −11.8 meV per GPa.", "The least direct gap changes by −8 meV when squeezed and by −1 meV when stretched. Those make no single slope. The squeezed side alone gives a dE/d ln V of 0.41 eV and the stretched side −0.03, and neither counts as a result.", "The integral of the spin density's size, which is 0.09 μB per atom, changes by −1.06% when squeezed and by +0.79% when stretched, so d ln m/d ln V is 0.46.", "The remaining notes are on the crystal's structure and ground state.", "Without a U, the gap in r²SCAN of a compound with moments on an open d shell can be several times too narrow."]}, "run_times": {"this_property": ["r²SCAN relaxation in a fixed cell, 9 runs (20 atoms, 144 k-points, spin-polarised): from 32 s (1 step) to 64 s (5 steps) on 16 vCPUs (AMD EPYC), summing to 7.0 min.", "r²SCAN single point with band energies, 3 runs (20 atoms, 144 k-points, spin-polarised): from 40 s (bands at 97 k-points) to 53 s (bands at 96 k-points) on 16 vCPUs (AMD EPYC), summing to 2.2 min.", "Together these used 2.4 vCPU-hours."]}}